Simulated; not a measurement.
{"material": "amorphous Mg₀.₆Ti₀.₄O₁.₄ on GaAs", "family": "amorphous insulators on silicon, germanium and other cubic channels", "design": {"channel": "GaAs", "host": "Mg", "guest": "Ti", "share": 0.4, "nitrogen": 0}, "what": "one cell of amorphous Mg₀.₆Ti₀.₄O₁.₄", "formula": "Mg30Ti20O70", "method": "Quenched from the melt with the learned potential PET-MAD, which also gave the vibrations, and relaxed with its cell in r²SCAN (our DFT code). The gap with vibrations is from one snapshot, so its difference from the gap at rest is noisy. A gap is at Γ. It passes over one filled level for every 20 anions, and up to as many empty ones that are spread over fewer than ten atoms. The optical permittivity is from r²SCAN in VASP.", "check_against_measurements": {"summary": "This method failed its check, against internal photoemission from one group on 12 channels and photoemission from seven groups on silicon. Between channels, a change in the insulator's conduction edge over the channel's valence edge was 0.68 eV off (root mean square), where 0.5 was allowed and predicting no change gives 0.70. A change of insulator was 0.69 eV off for electrons, against 0.64, and 0.87 for holes, against 0.92. Without silica, both were about twice as far off as predicting no change. Against internal photoemission, the conduction edges of insulators other than silica lay 0.5 eV too low on silicon, on average, and 0.5 eV too high on germanium. Barriers for holes were 0.7 eV too high on average, and Al₂O₃'s and HfO₂'s on silicon 0.9 to 2.3 eV too high. Nine of the alloy channels weren't compared, SiGe among them. The channel's gap, which the barrier for electrons subtracts, is unchecked, as are the density, the permittivity and the bonds.", "properties": {}}, "caveats": ["By our own rule, a cell is partly crystallised if its cations' strongest Bragg peak is over half a perfect crystal's. Glassy ones have 0.15 to 0.4 of it, and some lie between.", "The hybrid's gaps of these glasses can miss those of real films by about 2 eV either way. Silica's is 9.9 eV against a measured 8.9 (Afanas'ev and Stesmans, 2000)."], "quench_ps": 14.1, "partly_crystallised": false, "density_g_cm3": 3.401, "optical_permittivity_zz": 3.683, "gap_ev": {"r2scan": 3.8, "hse06": 5.074, "dielectric_dependent_pbe0": 5.979, "dielectric_dependent_pbe0_with_vibrations": 5.624}, "cations": {"Mg": {"anions_around": 5.267, "median_bond_angstrom": 2.069}, "Ti": {"anions_around": 5.2, "median_bond_angstrom": 1.917}}, "largest_force_left_ev_angstrom": 0.419, "structure_from_learned_potential": {"lattice_angstrom": [[11.24, 0.0, 0.0], [0.0, 11.24, 0.0], [0.0, 0.0, 11.24]], "sites_fractional": [["Mg", 0.5548, 0.9674, 0.6469], ["O", 0.6733, 0.6317, 0.0952], ["Mg", 0.0957, 0.2766, 0.2725], ["O", 0.0949, 0.0078, 0.9759], ["O", 0.5274, 0.117, 0.5588], ["O", 0.3688, 0.8858, 0.3957], ["O", 0.7397, 0.326, 0.1293], ["Mg", 0.9, 0.1651, 0.4388], ["O", 0.0212, 0.8521, 0.6619], ["Mg", 0.7569, 0.8883, 0.4153], ["O", 0.6137, 0.6482, 0.3562], ["Ti", 0.055, 0.5203, 0.3867], ["O", 0.239, 0.9891, 0.797], ["O", 0.8051, 0.793, 0.5769], ["Ti", 0.4002, 0.1344, 0.1709], ["O", 0.2081, 0.9576, 0.5394], ["O", 0.2553, 0.4707, 0.7204], ["O", 0.8627, 0.8943, 0.8088], ["O", 0.0214, 0.1056, 0.6558], ["O", 0.0517, 0.2516, 0.1031], ["O", 0.7242, 0.4276, 0.395], ["O", 0.5399, 0.6482, 0.5751], ["O", 0.5098, 0.437, 0.2631], ["O", 0.4105, 0.0851, 0.9997], ["O", 0.1492, 0.467, 0.5033], ["Mg", 0.4193, 0.2572, 0.6008], ["Ti", 0.816, 0.3763, 0.2712], ["O", 0.2333, 0.3813, 0.2845], ["Mg", 0.5267, 0.6017, 0.1964], ["Mg", 0.5611, 0.336, 0.1168], ["Ti", 0.1426, 0.1046, 0.5383], ["Ti", 0.6832, 0.6885, 0.9501], ["Ti", 0.4933, 0.1523, 0.8802], ["O", 0.583, 0.039, 0.8126], ["Ti", 0.3838, 0.3422, 0.3221], ["O", 0.8513, 0.6653, 0.9052], ["Mg", 0.5858, 0.87, 0.1352], ["Mg", 0.4579, 0.7166, 0.7256], ["O", 0.244, 0.7199, 0.6326], ["O", 0.3619, 0.6566, 0.4266], ["O", 0.0848, 0.6895, 0.4302], ["Mg", 0.1008, 0.8427, 0.0335], ["Mg", 0.1021, 0.0992, 0.8224], ["O", 0.9691, 0.3618, 0.3557], ["Ti", 0.595, 0.4005, 0.8184], ["O", 0.2008, 0.4328, 0.9789], ["O", 0.3394, 0.678, 0.8477], ["O", 0.2572, 0.0451, 0.1822], ["Mg", 0.1363, 0.3624, 0.6438], ["O", 0.1715, 0.848, 0.2745], ["Mg", 0.5633, 0.4911, 0.4383], ["O", 0.4663, 0.7661, 0.2309], ["O", 0.6333, 0.7533, 0.771], ["O", 0.8175, 0.1936, 0.294], ["Mg", 0.9695, 0.7, 0.559], ["Mg", 0.9691, 0.101, 0.0417], ["Mg", 0.483, 0.029, 0.4085], ["Ti", 0.7274, 0.1235, 0.1812], ["Mg", 0.9155, 0.5859, 0.0622], ["Mg", 0.8736, 0.5051, 0.7946], ["O", 0.5877, 0.8854, 0.475], ["O", 0.4455, 0.4426, 0.8758], ["Mg", 0.8405, 0.43, 0.5394], ["Mg", 0.2367, 0.4934, 0.1451], ["Mg", 0.1812, 0.6317, 0.7729], ["O", 0.9079, 0.5673, 0.4556], ["O", 0.4706, 0.9827, 0.2158], ["O", 0.7652, 0.5468, 0.6547], ["O", 0.7919, 0.0881, 0.7167], ["O", 0.3862, 0.291, 0.1351], ["O", 0.7705, 0.3305, 0.8009], ["O", 0.9431, 0.4402, 0.9558], ["O", 0.8565, 0.5192, 0.2103], ["O", 0.8504, 0.7808, 0.3037], ["O", 0.3899, 0.2346, 0.7875], ["O", 0.9698, 0.3758, 0.6856], ["O", 0.078, 0.133, 0.3867], ["O", 0.2355, 0.2231, 0.5793], ["Ti", 0.3365, 0.8823, 0.2324], ["Mg", 0.1054, 0.007, 0.2644], ["O", 0.9685, 0.7561, 0.106], ["Ti", 0.0632, 0.3315, 0.9614], ["Ti", 0.8493, 0.865, 0.1595], ["Ti", 0.2997, 0.3802, 0.8489], ["O", 0.8638, 0.0025, 0.4929], ["O", 0.5939, 0.2733, 0.939], ["Ti", 0.3792, 0.7128, 0.9973], ["Ti", 0.6911, 0.6857, 0.6377], ["O", 0.789, 0.107, 0.0254], ["O", 0.9991, 0.6247, 0.7202], ["O", 0.715, 0.9635, 0.2383], ["O", 0.5267, 0.7749, 0.986], ["O", 0.0969, 0.5664, 0.2277], ["O", 0.5717, 0.3447, 0.6681], ["O", 0.4117, 0.3994, 0.48], ["O", 0.1017, 0.7507, 0.8877], ["O", 0.3754, 0.5874, 0.0966], ["Mg", 0.2279, 0.7816, 0.4482], ["Mg", 0.7853, 0.6172, 0.3348], ["O", 0.415, 0.8764, 0.6744], ["O", 0.6595, 0.5372, 0.8748], ["Ti", 0.2573, 0.8816, 0.6797], ["O", 0.1631, 0.2705, 0.8322], ["Mg", 0.7903, 0.2813, 0.969], ["O", 0.2831, 0.8371, 0.0579], ["Mg", 0.0402, 0.7307, 0.2677], ["Mg", 0.7423, 0.991, 0.8879], ["Ti", 0.8934, 0.9571, 0.6477], ["Mg", 0.667, 0.2001, 0.6191], ["O", 0.3966, 0.1785, 0.3417], ["O", 0.5767, 0.1688, 0.1773], ["O", 0.7397, 0.8576, 0.0293], ["O", 0.82, 0.2566, 0.5635], ["O", 0.9556, 0.2043, 0.8857], ["Mg", 0.3035, 0.5394, 0.5432], ["Ti", 0.8851, 0.2401, 0.7253], ["O", 0.955, 0.9866, 0.1775], ["Ti", 0.4926, 0.75, 0.4124], ["Mg", 0.267, 0.9959, 0.9745], ["Ti", 0.964, 0.7589, 0.811]]}, "structure_after_r2scan": {"lattice_angstrom": [[11.462, 0.292, 0.245], [0.292, 11.024, 0.18], [0.245, 0.18, 10.858]], "sites_fractional": [["Mg", 0.5775, 0.9549, 0.6662], ["O", 0.6197, 0.5511, 0.0754], ["Mg", 0.095, 0.2766, 0.2873], ["O", 0.0889, 0.0357, 0.0226], ["O", 0.5313, 0.1104, 0.5638], ["O", 0.3779, 0.856, 0.4003], ["O", 0.7727, 0.2923, 0.1264], ["Mg", 0.8905, 0.1438, 0.3999], ["O", 0.9673, 0.826, 0.6462], ["Mg", 0.7519, 0.8859, 0.4171], ["O", 0.6123, 0.7109, 0.318], ["Ti", 0.0897, 0.5359, 0.3755], ["O", 0.2069, 0.9532, 0.8296], ["O", 0.7887, 0.7287, 0.5031], ["Ti", 0.4068, 0.1477, 0.1732], ["O", 0.2171, 0.9474, 0.5735], ["O", 0.2509, 0.4677, 0.7186], ["O", 0.9255, 0.9071, 0.857], ["O", 0.0102, 0.0933, 0.6639], ["O", 0.0647, 0.2607, 0.1143], ["O", 0.7235, 0.4611, 0.3926], ["O", 0.56, 0.6495, 0.5938], ["O", 0.5113, 0.4274, 0.2813], ["O", 0.3994, 0.1127, 0.9966], ["O", 0.1551, 0.4708, 0.5097], ["Mg", 0.3988, 0.2261, 0.589], ["Ti", 0.8102, 0.3951, 0.2563], ["O", 0.2142, 0.3993, 0.2961], ["Mg", 0.4919, 0.6036, 0.2273], ["Mg", 0.554, 0.3679, 0.1053], ["Ti", 0.1362, 0.0878, 0.5436], ["Ti", 0.6707, 0.664, 0.971], ["Ti", 0.5058, 0.1584, 0.8802], ["O", 0.586, 0.0267, 0.8367], ["Ti", 0.3747, 0.3502, 0.3313], ["O", 0.8364, 0.6513, 0.9085], ["Mg", 0.5911, 0.858, 0.1849], ["Mg", 0.4747, 0.6622, 0.7761], ["O", 0.253, 0.7102, 0.6253], ["O", 0.4169, 0.614, 0.4171], ["O", 0.0985, 0.6946, 0.4226], ["Mg", 0.1, 0.8643, 0.9739], ["Mg", 0.0788, 0.0896, 0.8364], ["O", 0.933, 0.3215, 0.3375], ["Ti", 0.6147, 0.4196, 0.7801], ["O", 0.2221, 0.4178, 0.9712], ["O", 0.3107, 0.7112, 0.8523], ["O", 0.2659, 0.0622, 0.1833], ["Mg", 0.1422, 0.3529, 0.6494], ["O", 0.1739, 0.8742, 0.2914], ["Mg", 0.5552, 0.4732, 0.4656], ["O", 0.4435, 0.7763, 0.1674], ["O", 0.7304, 0.8409, 0.7232], ["O", 0.721, 0.1932, 0.3529], ["Mg", 0.9617, 0.6738, 0.5517], ["Mg", 0.9478, 0.1335, 0.0665], ["Mg", 0.4813, 0.0196, 0.4186], ["Ti", 0.7129, 0.1301, 0.2011], ["Mg", 0.9675, 0.5999, 0.0588], ["Mg", 0.8983, 0.4916, 0.7903], ["O", 0.5881, 0.8862, 0.4914], ["O", 0.4526, 0.4683, 0.8238], ["Mg", 0.8564, 0.4199, 0.5204], ["Mg", 0.2308, 0.4847, 0.1321], ["Mg", 0.1724, 0.6214, 0.7802], ["O", 0.9381, 0.5462, 0.4249], ["O", 0.4688, 0.9894, 0.2348], ["O", 0.8034, 0.5478, 0.6465], ["O", 0.7961, 0.092, 0.7622], ["O", 0.3802, 0.3134, 0.1479], ["O", 0.7749, 0.352, 0.8046], ["O", 0.9866, 0.4598, 0.9446], ["O", 0.8481, 0.5365, 0.1871], ["O", 0.8625, 0.7955, 0.2911], ["O", 0.4077, 0.2361, 0.7714], ["O", 0.976, 0.3609, 0.6728], ["O", 0.0785, 0.1205, 0.3885], ["O", 0.2261, 0.206, 0.5763], ["Ti", 0.3297, 0.895, 0.2283], ["Mg", 0.0975, 0.0249, 0.222], ["O", 0.9821, 0.8224, 0.1017], ["Ti", 0.0755, 0.3252, 0.9578], ["Ti", 0.8458, 0.8961, 0.1557], ["Ti", 0.3162, 0.3765, 0.8378], ["O", 0.836, 0.0015, 0.5101], ["O", 0.5924, 0.2921, 0.9228], ["Ti", 0.3741, 0.7233, 0.0151], ["Ti", 0.7124, 0.6858, 0.6437], ["O", 0.7854, 0.0664, 0.0387], ["O", 0.0111, 0.613, 0.7174], ["O", 0.701, 0.9665, 0.2558], ["O", 0.5223, 0.7397, 0.9363], ["O", 0.0914, 0.5888, 0.1955], ["O", 0.6044, 0.3703, 0.6263], ["O", 0.3993, 0.3842, 0.4967], ["O", 0.0726, 0.7055, 0.9125], ["O", 0.3626, 0.5828, 0.0993], ["Mg", 0.2172, 0.806, 0.4645], ["Mg", 0.789, 0.6342, 0.3415], ["O", 0.4379, 0.8564, 0.7023], ["O", 0.6424, 0.5853, 0.8121], ["Ti", 0.2873, 0.8472, 0.7194], ["O", 0.172, 0.256, 0.8265], ["Mg", 0.7647, 0.2383, 0.9517], ["O", 0.2677, 0.853, 0.0602], ["Mg", 0.0489, 0.7587, 0.2569], ["Mg", 0.7458, 0.9555, 0.8965], ["Ti", 0.8798, 0.9674, 0.6647], ["Mg", 0.6635, 0.2133, 0.5302], ["O", 0.3949, 0.1848, 0.3535], ["O", 0.5725, 0.1789, 0.1449], ["O", 0.7183, 0.8196, 0.0527], ["O", 0.8254, 0.2454, 0.5618], ["O", 0.951, 0.2149, 0.8988], ["Mg", 0.3038, 0.5422, 0.547], ["Ti", 0.88, 0.2365, 0.7166], ["O", 0.917, 0.0451, 0.2272], ["Ti", 0.5089, 0.7475, 0.4481], ["Mg", 0.2583, 0.0256, 0.9926], ["Ti", 0.9481, 0.7436, 0.8165]]}, "run_times": ["r²SCAN and HSE06 on the channel's crystal in our DFT code (8 atoms): 46 s on 16 vCPUs (Intel Xeon).", "melt, quench and vibrations of the glass with PET-MAD, 6 runs (120 atoms): 4,976 to 8,808 s each on 4 vCPUs (AMD EPYC).", "r²SCAN relaxation of the glass in our DFT code, 6 runs (120 atoms): 245 to 860 s each on 16 vCPUs (AMD EPYC, Intel Xeon).", "levels of the glass in our DFT code, once with HSE06 and twice with dielectric-dependent PBE0, 6 runs (120 atoms): 356 to 1,437 s each on 16 vCPUs (AMD EPYC, Intel Xeon).", "melt and quench of the insulator on the channel with PET-MAD, 10 runs (244 atoms): 561 to 2,334 s each on 16 vCPUs (AMD EPYC, Intel Xeon).", "r²SCAN relaxation of the stack in our DFT code, 10 runs (244 atoms): 209 to 630 s each on 16 vCPUs (AMD EPYC, Intel Xeon)."]}